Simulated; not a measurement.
{"material": "amorphous Ge₄₄Te₅₆", "family": "selector and phase-change alloys", "design": {"base": "Te", "second": "Ge", "second_percent": 44, "third": null, "third_percent": 0, "fourth": null, "fourth_percent": 0}, "nominal_atomic_percent": {"Ge": 44.0, "Te": 56.0}, "method": "One cell of this glass, which learned potentials quenched from the melt and DFT then relaxed. One cell's values scatter about the glass's. The melts were cooled under a load, which was chosen to bring six trial glasses near their measured densities. So fast a quench leaves more disorder than a real glass has, and the composition may really crystallise or unmix. The cells were relaxed in r²SCAN+rVV10 at one k-point, without spin, first by VASP and then more tightly by our DFT code, which moved this cell's atoms by up to 0.18 Å. The density, the neighbours, the spectrum and HSE06's levels are our DFT code's, of the cells as it left them. The moduli, the formation energy and any dielectric constant are VASP's, of the cells as VASP had left them. A cell counts as relaxed if no force is over 0.15 eV/Å. A learned potential proposes how the ions follow a strain or a field, and directions in which it slides are pinned. That can leave one cell's modulus a fifth too high. The moduli are Voigt's averages, an upper bound. Neighbours are counted within 0.4 Å of the sum of their covalent radii but not across four-membered rings, and their means are over the atoms. The mean bond length averages each kind of bond's median. The formation energy is from the elements' crystals and molecules, whose runs had their own cutoff and k-meshes, with no correction. The electrons' responses are plain r²SCAN's. The spectrum is our DFT code's, of independent electrons on a 2×2×2 mesh, with the empty bands raised by HSE06's shift. Tauc's line is fitted where α is 100,000 to 400,000 per cm. The index is at 1550 nm, from that spectrum alone. The index leaves out the defects' absorption, below the Tauc gap or under 0.25 eV in r²SCAN. A nearly gapless cell's index can be a fifth from the others'. In plain r²SCAN this cell's gap is 0.33 eV at Γ, but 0.12 eV on the spectrum's mesh, so a gap at Γ overstates its band gap.", "check_against_measurements": {"summary": "Against measurements on chalcogenide films and glasses, this method's mean error, and its root-mean-square error in a change, were: density 3% low and 4% (32 cases, and 1 with no value); Young's modulus 14% low and 20% (32 cases); index 7% high and 11% (18 cases); dielectric constant κ 4% high and 24% (8 cases, and 2 with no value); Tauc gap 22% low and 29% (27 cases). Over amorphous materials of all sorts, they were 1% high and 2% for 50 bond lengths, and 1% high and 13% for 53 coordination numbers. Between like materials the Tauc gap did no better than predicting no change. There were too few cases to judge dielectric constant κ. No formation energy or thermal conductivity was compared. The check didn't have our DFT code's relaxation, spectra and levels, so the errors with those are untested.", "properties": {"density": {"bar": "met", "least_change_taken_as_resolved": "10%"}, "Young's modulus": {"bar": "missed, with an error in a change of 20%, against a bar of 13% and 44% for predicting no change", "least_change_taken_as_resolved": "22%"}, "refractive index": {"bar": "missed, with an error in a change of 11%, against a bar of 3.5% and 22% for predicting no change", "least_change_taken_as_resolved": "13%"}, "mean bond length": {"bar": "missed, with an error in a change of 2.7% among films, against a bar of 2% and 22% for predicting no change", "least_change_taken_as_resolved": "4%"}, "mean coordination number": {"bar": "missed, with an error in a change of 13% (15% among films), against a bar of 10% and 69% for predicting no change", "least_change_taken_as_resolved": "17%"}}, "failed": {"Tauc gap, between like materials": "an error in a change of 29%, against a bar of 9% and 24% for predicting no change"}}, "atoms_in_the_cell": {"Ge": 44, "Te": 56}, "density_g_per_cm3": 5.519, "youngs_modulus_gpa": null, "mean_coordination": 3.0, "mean_bond_length_angstrom": 2.701, "formation_energy_ev_per_atom": 0.06, "refractive_index": null, "tauc_gap_ev": 0.351, "bulk_modulus_gpa": null, "shear_modulus_gpa": null, "hse06_gap_between_levels_at_gamma_ev": 0.513, "failures": ["It gave no response to a field. As VASP had left it, its gap in r²SCAN is under 0.25 eV on the spectrum's finer mesh, which is too narrow for a finite field, and its response is left out."], "structure_from_the_learned_potential": {"cubic_cell_side_angstrom": 14.564, "positions_angstrom": {"Ge": [[6.45, 12.708, 13.988], [9.376, 3.251, 1.829], [6.389, 0.777, 2.968], [8.151, 11.233, 10.781], [3.985, 11.367, 11.051], [1.225, 8.17, 10.672], [6.552, 14.554, 6.592], [0.074, 7.083, 3.303], [3.68, 12.85, 7.599], [11.819, 9.191, 1.535], [2.426, 1.653, 14.373], [10.049, 7.463, 1.232], [3.354, 5.47, 13.091], [13.803, 14.099, 3.9], [6.255, 2.879, 13.984], [13.711, 9.777, 7.903], [2.651, 10.538, 7.526], [13.19, 1.395, 11.405], [7.483, 6.102, 13.397], [14.486, 13.769, 7.731], [5.855, 7.943, 6.283], [1.138, 8.016, 1.253], [10.056, 0.387, 4.987], [14.289, 14.394, 0.254], [0.676, 9.936, 5.828], [6.193, 4.566, 10.361], [3.974, 3.053, 13.009], [8.559, 11.16, 0.257], [1.64, 4.772, 5.199], [10.696, 13.397, 12.945], [13.617, 8.267, 14.517], [12.514, 1.769, 7.459], [10.897, 7.168, 9.188], [13.112, 1.957, 0.627], [4.476, 9.5, 2.676], [5.503, 4.336, 5.317], [9.135, 5.388, 5.439], [0.186, 11.455, 12.322], [9.837, 13.898, 9.229], [7.694, 5.371, 8.409], [10.159, 11.979, 7.678], [7.939, 8.683, 7.416], [2.937, 1.755, 6.464], [2.893, 12.359, 0.256]], "Te": [[11.765, 4.361, 6.717], [11.526, 2.37, 13.168], [2.508, 10.162, 13.052], [13.871, 4.636, 4.027], [8.295, 13.98, 11.378], [5.875, 13.216, 8.909], [10.255, 4.427, 9.173], [13.431, 9.083, 12.061], [4.033, 9.142, 9.227], [3.353, 6.608, 0.913], [0.662, 11.41, 9.336], [9.127, 1.151, 7.545], [10.38, 6.489, 13.421], [8.141, 7.776, 9.869], [7.993, 3.644, 12.131], [12.788, 8.819, 3.933], [12.196, 13.607, 10.592], [10.522, 5.568, 3.034], [6.147, 10.384, 12.379], [12.957, 5.754, 14.311], [0.925, 12.602, 5.479], [5.138, 12.083, 1.753], [7.705, 8.621, 0.927], [5.574, 2.471, 7.302], [2.125, 7.313, 4.909], [1.282, 5.635, 11.594], [7.956, 11.14, 6.537], [11.371, 10.228, 9.142], [14.094, 2.857, 9.425], [8.119, 13.437, 3.84], [14.186, 7.308, 8.575], [8.273, 9.416, 3.673], [4.192, 13.957, 12.929], [4.43, 6.054, 7.349], [11.549, 1.674, 2.713], [14.515, 1.553, 5.582], [10.227, 7.711, 6.531], [11.618, 12.795, 5.724], [10.452, 11.429, 2.149], [4.333, 2.76, 10.464], [6.474, 4.924, 1.04], [13.223, 12.093, 0.016], [7.949, 2.761, 4.091], [2.256, 0.153, 8.781], [6.914, 6.834, 4.178], [3.415, 3.324, 3.899], [10.084, 10.674, 12.706], [1.791, 4.102, 7.688], [1.839, 10.237, 2.452], [1.455, 14.406, 2.181], [4.772, 10.166, 5.384], [5.269, 6.713, 11.752], [7.565, 0.871, 0.479], [0.909, 0.338, 12.475], [4.168, 13.827, 5.213], [0.642, 3.529, 0.69]]}}, "structure_relaxed_by_dft": {"cubic_cell_side_angstrom": 14.599, "positions_angstrom": {"Ge": [[6.578, 12.67, 13.935], [9.122, 3.456, 1.74], [6.245, 0.69, 2.589], [8.371, 11.335, 10.718], [4.017, 11.547, 11.372], [1.235, 8.077, 10.791], [6.31, 0.307, 7.22], [0.156, 7.155, 3.299], [3.666, 12.973, 7.682], [11.882, 9.167, 1.649], [2.491, 1.444, 14.42], [10.146, 7.382, 1.322], [3.28, 5.475, 13.113], [13.611, 14.151, 4.057], [6.304, 2.9, 13.928], [13.895, 9.916, 7.958], [2.651, 10.641, 7.563], [13.178, 1.121, 11.52], [7.526, 6.158, 13.443], [14.5, 13.9, 7.661], [5.946, 8.214, 6.287], [1.124, 8.108, 1.198], [9.851, 0.101, 4.624], [14.322, 14.25, 0.31], [0.714, 10.031, 5.799], [6.164, 4.713, 10.374], [3.967, 3.072, 13.089], [8.613, 11.089, 0.162], [1.861, 4.795, 4.968], [10.749, 13.292, 13.033], [13.603, 8.244, 14.559], [12.182, 1.818, 7.529], [10.826, 7.245, 9.174], [13.105, 1.765, 0.786], [4.401, 9.354, 2.794], [5.542, 4.123, 4.92], [8.927, 5.478, 5.553], [0.158, 11.41, 12.442], [10.35, 0.032, 9.296], [7.656, 5.602, 8.386], [10.397, 12.459, 7.851], [8.029, 8.994, 7.448], [2.824, 1.805, 6.457], [2.975, 12.171, 0.367]], "Te": [[11.709, 4.421, 6.835], [11.571, 2.169, 13.279], [2.602, 10.072, 13.159], [14.009, 4.741, 4.022], [8.538, 14.017, 11.35], [5.764, 13.297, 9.237], [10.1, 4.47, 9.203], [13.48, 8.999, 12.064], [4.323, 9.393, 9.214], [3.16, 6.47, 0.936], [0.828, 11.463, 9.456], [8.814, 0.924, 7.045], [10.496, 6.273, 13.572], [8.156, 7.938, 9.874], [8.003, 3.753, 12.078], [12.918, 8.869, 4.064], [12.45, 13.262, 10.895], [10.409, 5.478, 3.161], [6.323, 10.445, 12.323], [13.065, 5.673, 14.532], [0.996, 12.697, 5.432], [5.267, 11.899, 1.662], [7.794, 8.574, 0.962], [5.352, 2.752, 7.359], [2.305, 7.379, 4.802], [1.278, 5.482, 11.521], [8.223, 11.478, 6.651], [11.483, 10.325, 9.02], [13.783, 2.659, 9.536], [7.916, 13.309, 3.473], [14.389, 7.422, 8.569], [8.428, 9.367, 3.632], [4.127, 13.851, 12.988], [4.371, 6.882, 7.872], [11.361, 1.632, 2.828], [14.269, 1.512, 5.766], [10.167, 7.738, 6.493], [11.557, 12.72, 5.399], [10.364, 11.372, 2.146], [4.36, 2.81, 10.542], [6.557, 4.908, 1.016], [13.287, 11.936, 0.186], [7.66, 2.64, 3.949], [2.187, 0.291, 8.751], [6.81, 6.89, 4.21], [3.441, 3.125, 3.599], [10.182, 10.554, 12.697], [1.933, 4.208, 7.473], [1.868, 10.361, 2.427], [1.724, 14.21, 1.98], [4.841, 10.368, 5.3], [5.258, 6.767, 11.879], [7.681, 0.908, 0.31], [0.909, 0.255, 12.547], [4.689, 13.932, 5.421], [0.723, 3.226, 0.851]]}}, "structure_as_vasp_had_left_it": {"cubic_cell_side_angstrom": 14.603, "positions_angstrom": {"Ge": [[6.565, 12.702, 13.904], [9.099, 3.469, 1.748], [6.219, 0.693, 2.606], [8.395, 11.342, 10.718], [4.023, 11.507, 11.363], [1.192, 8.012, 10.713], [6.297, 0.316, 7.218], [0.164, 7.157, 3.289], [3.659, 12.956, 7.679], [11.896, 9.175, 1.635], [2.462, 1.475, 14.421], [10.146, 7.398, 1.314], [3.26, 5.475, 13.113], [13.571, 14.2, 4.035], [6.326, 2.901, 13.939], [13.862, 9.877, 7.929], [2.658, 10.617, 7.529], [13.176, 1.143, 11.543], [7.533, 6.168, 13.43], [14.489, 13.875, 7.65], [5.965, 8.227, 6.279], [1.139, 8.126, 1.189], [9.838, 0.111, 4.642], [14.361, 14.252, 0.343], [0.693, 10.019, 5.764], [6.158, 4.7, 10.37], [3.987, 3.075, 13.114], [8.619, 11.123, 0.156], [1.838, 4.802, 5.008], [10.765, 13.31, 13.039], [13.618, 8.237, 14.551], [12.192, 1.809, 7.561], [10.872, 7.28, 9.186], [13.12, 1.755, 0.815], [4.433, 9.381, 2.766], [5.524, 4.153, 4.953], [8.944, 5.479, 5.558], [0.234, 11.382, 12.444], [10.355, 0.053, 9.313], [7.685, 5.603, 8.393], [10.385, 12.484, 7.854], [8.042, 8.996, 7.461], [2.806, 1.803, 6.475], [2.96, 12.149, 0.355]], "Te": [[11.71, 4.404, 6.826], [11.562, 2.156, 13.324], [2.639, 9.988, 13.138], [14.001, 4.745, 4.025], [8.542, 14.028, 11.374], [5.772, 13.286, 9.226], [10.138, 4.492, 9.225], [13.498, 9.002, 12.053], [4.339, 9.388, 9.193], [3.162, 6.463, 0.945], [0.82, 11.396, 9.437], [8.805, 0.946, 7.06], [10.494, 6.295, 13.558], [8.146, 7.939, 9.887], [8.013, 3.748, 12.073], [12.916, 8.861, 4.065], [12.467, 13.284, 10.894], [10.419, 5.481, 3.152], [6.346, 10.441, 12.32], [13.062, 5.664, 14.531], [0.975, 12.688, 5.402], [5.275, 11.921, 1.642], [7.794, 8.601, 0.954], [5.335, 2.756, 7.387], [2.3, 7.382, 4.817], [1.24, 5.427, 11.536], [8.22, 11.479, 6.638], [11.476, 10.352, 9.031], [13.801, 2.677, 9.554], [7.908, 13.321, 3.484], [14.232, 7.35, 8.541], [8.456, 9.39, 3.628], [4.12, 13.845, 12.955], [4.395, 6.867, 7.849], [11.365, 1.615, 2.861], [14.276, 1.509, 5.782], [10.19, 7.747, 6.502], [11.554, 12.733, 5.405], [10.384, 11.388, 2.142], [4.358, 2.779, 10.563], [6.574, 4.918, 1.021], [13.359, 11.922, 0.205], [7.635, 2.659, 3.964], [2.171, 0.256, 8.767], [6.831, 6.908, 4.2], [3.424, 3.136, 3.634], [10.205, 10.56, 12.701], [1.904, 4.206, 7.514], [1.878, 10.381, 2.443], [1.799, 14.294, 1.982], [4.856, 10.386, 5.288], [5.242, 6.763, 11.87], [7.676, 0.894, 0.328], [0.91, 0.264, 12.554], [4.665, 13.948, 5.418], [0.712, 3.262, 0.86]]}}, "electronic_dielectric_constant": null, "notes_on_the_results": {"why_null": "Values of refractive_index that aren't known to be sound are left out. Values of youngs_modulus_gpa, bulk_modulus_gpa and shear_modulus_gpa that aren't known to be sound are left out."}, "run_times": ["melt and quench on a learned NEP in LAMMPS, and an anneal on PET-MAD-S 1.6, 6 runs (100 atoms): 686 to 1,038 s each on 4 vCPUs (Intel Xeon).", "r²SCAN+rVV10 relaxation in our DFT code, 6 runs (100 atoms): 76 to 229 s each on 8 vCPUs (AMD EPYC).", "r²SCAN optical spectrum and HSE06 levels in our DFT code, 6 runs (100 atoms): 137 to 371 s each on 16 vCPUs (AMD EPYC, Intel Xeon)."]}